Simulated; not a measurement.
{"film": "NiAl", "face": "NiAl(110)", "precursor": "Ni(iPr-amd)2", "co_reactants": ["Al(N(CH3)2)3", "H2"], "abbreviations": {"HiPr-amd": "N,N'-diisopropylacetamidine, C8H18N2", "iPr-amd": "N,N'-diisopropylacetamidinate, C8H17N2"}, "about": "A calculated cycle of thermal atomic layer deposition (ALD), in growth on one face of the film itself, so it says nothing of nucleation on another material. Its values are calculated, and use a measurement only where they say so. The precursor and the process may never have been tried, and volatility wasn't calculated. * marks an adsorbed species, (g) a gas and (s) a solid. Formulas show which atoms are joined, and no multiple bonds.", "caveat": "In rev-vdW-DF2's tests of this slab with Cl, CO and an adatom, a finer k-mesh than the energies' moved an energy of adsorption by up to 0.02 eV (1.2%), a wider cell (where the site was the same) by 0.01 eV (1.1%), and more held layers by 0.04 eV (2.9%), where the percentages are of those energies' mean size.", "series": ["Thermal ALD on NiAl(110) with Al(N(CH3)2)3 and then H2, in which the metal's precursor changes", "Thermal ALD on NiAl(110) from Ni(iPr-amd)2, in which the co-reactant changes", "Thermal ALD from Ni(iPr-amd)2 and Al(N(CH3)2)3 and then H2, in which the film or its face changes"], "conditions": "Ni(iPr-amd)2 at 10 Pa for 2 s, then Al(N(CH3)2)3 at 100 Pa for 10 s, then H2 at 100 Pa for 10 s, each followed by 5 s in vacuum. Single Al(N(CH3)2)3 units are in equilibrium with larger molecules, which are taken to land as such units with no barrier.", "method": {"slab": "The slab was cut from the crystal at rev-vdW-DF2's lattice (a = 2.881 Å), and is 6.2 Å thick, with its lowest 50% of atoms held and Al and Ni outermost. In rev-vdW-DF2 it had the lowest surface energy of 8 endings of 5 low-index faces that aren't polar, each in its smallest cell, at chemical potentials midway between those of the film's equilibria with its two neighbouring solids.", "dft": "Plane-wave PAW DFT in our DFT code. Each adsorbed fragment and each step was calculated alone on a slab about 11 to 14 Å wide. Learned potentials proposed poses and paths, and rev-vdW-DF2 gave the structures and the adsorbates' harmonic vibrations. r²SCAN+rVV10, optB88-vdW and RPBE are single points on those. optB88-vdW is close kin to rev-vdW-DF2, so their agreement shows little. RPBE has no dispersion, and can leave a molecule unbound on those structures, which acts as a false barrier to its landing, so its kinetics means little for bulky precursors.", "network": "The steps were listed by rule: the loss of each ligand, the scissions of small fragments, chosen transfers of H and of ligands, and the ways to volatile products. A step outside that list may be faster. A metal complex or silane that any of our cycles doses is taken only in the pose in which it lands, even where a step makes it on the face. Some have a form that is lower by 0.2 to about 2 eV, so such a step can be far too slow. A larger ligand breaks down only by the one or two routes that a rough search with the learned potential PET-MAD found easiest, and takes H in one order. That choice matters: for one Ru precursor, adding other cycles' carbon fragments cut the growth 7 to 600 times, and the precursor's own deposition thousands of times. The co-reactant by itself runs on all this cycle's steps, which depend on the precursor's ligands, so its own deposit, and whether growth counts as self-limited, can differ greatly between cycles on one face.", "rates": "Harmonic transition-state theory, on the adsorbates' own modes less a saddle's lowest, with those under 50 cm⁻¹ raised to that, and ideal gases with their full entropy. There's no tunnelling, and equivalent paths count once. Diffusion and a molecule's landing in its adsorbed state are assumed to have no barrier. An atom joins or leaves a solid, with no barrier, as a bare adatom. On a flat face a lone one usually lies well above the solid, so the last ligand may leave more easily at a real step or island. A metal atom can also do so with one of the face's O, as at a kink, and in a further run with one halogen. Either can give etching, which may or may not be real. Where DFT's layers of a compound film's own elements, or of Al or Zn, gather into islands, atoms also pass straight between those and the solids, which can speed etching as well as growth, though a step's values are a lone adatom's. Other atoms first have to leave theirs.", "simulation": "Our own mean-field rate equations, with 15 sites a nm² and nothing fitted to measurements, ran from the clean face for up to 100 cycles. Residues can go on building up for thousands, so even a growth that isn't marked as still changing may later fall, or stop. By-products never return, one with a metal, Si or B but no C or H leaves no faster than its vapour pressure in that functional allows (where it isn't also a reactant, and the calculated solids and 100 Pa of O2 can make it up; RPBE's is often many powers of ten above the others', and can give false etching), and the face keeps its structure. In a cycle, residues stay on top and block the face, and a solid that their chemical potentials favour is only noted. The precursor was also run by itself, on the steps that all its cycles on this face share, and once more with its metal's carbides, nitrides, oxides and phosphides free to grow and one atomic layer of the film within reach. Any carbon of its own can also become graphite, with no barrier, in a third such run, and in no other. In those three its own O, and its N except on a nitride, are crowded as its other fragments are. No other solid has a surface of its own, so the model can miss the growth of an oxide that ends a real window. The cycles ended sooner only where they repeated exactly, or were very slow to integrate. Any others are marked as still changing if their deposit varied by over 5% plus 0.005 atoms a nm² in the last 30, unless they swing. A swing's mean can depend on the time steps. The metal and each calculated compound of the film's two elements can grow, with no barrier to nucleation or to mixing, though a bare metal atom reaches a compound only through its pure solid, and one atomic layer of the earlier film can react in each cycle, or in the whole of a reactant's run by itself. Many windows rest on that depth. Bare foreign adatoms that are under 1e-20 a site name no solid, unless the face also holds islands of them, or bare carbon chains.", "crowding": "A fragment's binding weakens as in DFT's layers of it, or of one with the same two or more atoms other than H, and steeply beyond the densest, which a small cell can make too sharp for a large ligand. Any other, and NH3, is raised by the layer's spreading pressure times its van der Waals footprint, and if it's volatile by at most its binding. Any attraction in DFT's layers is left out, unless single atoms gather into islands. A gas with a calculated vapour pressure counts as volatile above 1e-4 Pa, a sharp switch that can itself start or stop the growth. Only this cycle's own layers lend their curves, so another cycle on this face may crowd the same fragment differently. A molecule that may lie on top of the layer takes almost no room, so one that evaporates slowly can pile up past a layer. A metal complex's saddle is raised as its reactants are, and any other by the mean of its two sides. There are no hydrogen bonds between unlike species, so NH3 and H2O are hindered too much. In 5678 of our rev-vdW-DF2 calculations of a fragment or a saddle in a layer of another, made after this rule was chosen, the mean rise was 0.52 eV, and 0.80 eV by this rule, whose mean error was 0.50 eV (77% of the rises' mean size). 40% of those layers were of O, CO, Cl or F, and 75% on pure metals. A full layer can jam, since a step's products need their whole size in it, which can give a false lack of growth. Growth can be very sensitive to those sizes: making one residue 7% smaller cut one cycle's a hundredfold, and giving fragments that differ only in H their own sizes, in place of one, moved some onsets by over 200 K, in several functionals alike. The model also assumes that H crowds only H, that bare metal atoms crowd only each other, that a co-reactant's own O, N, halogen, Si, B, Al or Zn species crowd only each other (but for O beside a halide or oxide precursor), and that all the rest crowd each other. In DFT's layers those groups do crowd each other. The assumption stands in for a real layer's defects and for reactions on top of it, so the groups' amounts can add up to more than a real face holds. One further run has a single group. Where a layer was calculated in two cells, and its lone fragment binds more strongly in the wider one than in the narrower, that gain is left out, as is any smaller repulsion."}, "checks_against_measurements": ["This model missed our pass mark against published processes (70% of each outcome right, and temperatures within 50 K, better than guessing their median and 75% in order). So did an earlier version, whose cases guided its changes. It ran at its own doses, on flat faces, and is fitted to no case, but wasn't built blind to any. Growth counted, self-limited or not, at any temperature that the paper tried, unless one foreign solid stayed favoured. The figures are rev-vdW-DF2's. Its new cases are too few for a pass. Of 6 processes that grew the metal, it grew it in 3, but all of those are just old cases with one more dose. In 6 that grew an oxide or a nitride, it grew no metal, but nothing else either. For 7 precursors, its temperatures of decomposition were a mean 219 K from the published ones (42% of the absolute temperature; +162 K with its sign), or 120 K (23%; +40 K) if their carbon can become graphite, against 85 K for guessing their median. Many of the published ones are only upper bounds, and one is disputed. On the old cases, which are no test of the changes, it grew the metal in 19 of the 24 that did (RPBE in 4, and rev-vdW-DF2 in 2 if every adsorbate crowds every other), and wrongly in 3 of the 11 that didn't. It was off by 78 K (16%; +58 K) in 18 lowest reported temperatures of growth, against 47 K for guessing, and by 267 K (50%; +255 K) in 8 of decomposition, or 126 K (24%; +37 K) with graphite, against 86 K. Temperatures outside 50 to 650 °C count as those ends, and without graphite 9 of the 15 precursors didn't decompose below 650 °C. Most of the processes that grew the metal burn the ligands of Ru, Rh or Ir, and none confirms the model's growth from a chloride, or of a silicide or an aluminide.", "Against the tabulated enthalpies of 26 whole reactions of 12 precursors (halides, carbonyls and RuO₄), for each molecule of precursor, the mean absolute error was 1.57 eV (47% of the mean size) in rev-vdW-DF2, 1.59 (47%) in r²SCAN+rVV10, 1.94 (57%) in optB88-vdW and 1.76 (52%) in RPBE. Every one was too far uphill in every method, so the methods' spread doesn't show this error. VASP repeated three of them in all but RPBE, and was a further 0.05 to 0.36 eV uphill (2% to 13% of the error). In rev-vdW-DF2, 93 differences between them of over 0.3 eV (5.1 on average) were 15% off, and 95% had the right sign. So rev-vdW-DF2 missed our pass mark (0.5 eV and 15%). For 3 that burn two precursors' ligands, the mean absolute error was 5.53 eV (8.9% of the mean size) in rev-vdW-DF2, 4.46 (7.1%) in r²SCAN+rVV10, 5.67 (9.1%) in optB88-vdW and 4.88 (7.8%) in RPBE. So rev-vdW-DF2 missed our pass mark (the same).", "Against 15 barriers of small molecules on Ru, Rh, Ir and NiAl, derived from measurements (three are those of functionals that match molecular beams, one of them RPBE), the mean absolute error was 0.41 eV (46% of the mean size) in rev-vdW-DF2, 0.50 (55%) in r²SCAN+rVV10, 0.35 (39%) in optB88-vdW and 0.16 (18%) in RPBE. On average rev-vdW-DF2 put the 7 from the gas 0.56 eV (77%) too low, the 5 splittings on the surface 0.29 eV (31%) too low and the 3 recombinations 0.28 eV (22%) too high. In rev-vdW-DF2, 29 differences between them of over 0.2 eV (0.87 on average) were 58% off, and 86% had the right sign. So rev-vdW-DF2 missed our pass mark (0.2 eV and 25%, with differences under 50% off and 85% right in sign). RPBE met it. Trends between faces are barely tested. No measured case had a halogen, a precursor or a large ligand, or was on Mo or a silicide.", "Against 9 binding energies of H, O and small molecules on Ru, Rh and Ir, derived from measurements, the mean absolute error was 0.33 eV (29% of the mean size) in rev-vdW-DF2, 0.49 (43%) in r²SCAN+rVV10, 0.33 (29%) in optB88-vdW and 0.29 (25%) in RPBE. In rev-vdW-DF2, all of them were too strong. RPBE's error is mostly that of NH₃ and two alkanes, which it binds too weakly or not at all. In rev-vdW-DF2, 7 differences between them of over 0.2 eV (0.61 on average) were 25% off, and 100% had the right sign. So rev-vdW-DF2 missed our pass mark (0.2 eV and 25%, with differences under 50% off and 85% right in sign). Trends between faces are barely tested. No measured case had a halogen, a precursor or a large ligand, or was on Mo or a compound."], "this_network": {"fragments": 92, "steps": {"with a saddle": 132}, "layers": 15}, "how_steps_are_given": "Each functional's list is the reaction energy and the barrier (electronic, in eV), and log10 of the rate constant per second at 200, 300 and 400 °C. All are for the bare face, and count from reactants that lie apart, so crowding changes them. A rate is the constant times each reactant's coverage, and a landing's is for one site at its dose's pressure. The bonds and the prefactor are rev-vdW-DF2's, and the prefactor goes with the electronic barrier at 300 °C. The lists of fastest steps rank only scissions, chosen transfers and desorption, and not additions or most other reverse steps, which may be faster.", "cycle": {"simulation": "rev-vdW-DF2's at 225 °C", "outcome": "growth, off the film's composition, with solid AlN favoured; the co-reactant by itself, from the clean face, goes on depositing its own metal", "its last cycle's balance for each Ni atom, to two figures, without traces but with side reactions, which an endless supply of gas can make huge": "Ni(iPr-amd)2(g) + 4.7 Al(N(CH3)2)3(g) → 0.01 Ni2Al3(s) + 0.97 NiAl3(s) + 0.41 Al(s) + 0.46 Al(N(CH3)2)2(iPr-amd)(g) + 0.33 AlH2(iPr-amd)(g) + 0.58 AlH(N(CH3)2)2(g) + 0.1 HiPr-amd(g) + 0.062 CH3CH(CH3)NC(CH3)NC(CH3)CH3(g) + 1.2 CH3CHCH2(g) + 0.37 HN(CH3)2(g) + 11 CH3NCH2(g) + 0.5 CH3CCH(g) + 1.1 CH3CN(g) + 0.41 C2H4(g) + 1.5 HCN(g) + 7.4 H2(g) + 0.12 NH3(g)", "route": "One closed route along that cycle's net flows, for one unit of NiAl3. Others run beside it, so its net reaction needn't be the balance. On balance this route takes up no H2.", "net": {"reaction": "Ni(iPr-amd)2(g) + 3 Al(N(CH3)2)3(g) → NiAl3(s) + HiPr-amd(g) + CH3CHCH2(g) + 9 CH3NCH2(g) + CH3CCH(g) + CH3CN(g) + 9/2 H2(g) + NH3(g)", "electronic energy, and free energy at 200, 300 and 400 °C with each gas at 1 bar, in eV": {"rev-vdW-DF2": [14.15, 1.32, -0.95, -3.22], "r²SCAN+rVV10": [15.7, 2.88, 0.6, -1.67], "optB88-vdW": [14.65, 1.83, -0.44, -2.72], "RPBE": [10.12, -2.7, -4.97, -7.25]}, "agreement": "The functionals disagree on the sign at 300 °C, where they differ by up to 5.57 eV, or 320% of its mean size.", "by_other_methods": {"about": "Enthalpy at 298 K, partly from measurement. The gases and the solid's free atoms are in each method, in Gaussians, with rev-vdW-DF2's vibrations. The atoms condense by their elements' measured enthalpies of sublimation (CRC Handbook, 2000), and a compound forms from its elements in rev-vdW-DF2. It has no spin–orbit coupling, whose lowering of a heavy atom would put deposition further downhill. No rate or simulation uses it. Against the tabulated enthalpies of 12 reductions of gaseous halides and oxides by H₂, the mean absolute error was 0.46 eV (20% of the mean size) in ωB97M-V, 0.55 (23%) in ωB97M(2) and 0.35 (15%) in CCSD(T). So ωB97M-V missed our pass mark (0.5 eV and 15%). On the 26 reactions by which the slabs' methods were checked, the mean absolute error was 0.72 eV (21% of the mean size) in ωB97M-V, 0.85 (25%) in ωB97M(2) and 0.32 (9.4%) in CCSD(T). On the 3 that burn ligands, the mean absolute error was 1.68 eV (2.7% of the mean size) in ωB97M-V, 1.68 (2.7%) in ωB97M(2) and 0.32 (2.1%) in CCSD(T) (on the 1 that gave a value). No scored case had Rh or Ir. The double hybrid ωB97M(2) can break down on Ni and Co complexes: it gives 4.0 eV for Ni(CO)4 → Ni + 4 CO, over twice CCSD(T)'s 1.9. No scored case had Co.", "enthalpy_at_25_°C_eV": {"ωB97M-V": 13.29, "ωB97M(2)": 13.44}}}, "doses": [{"dose": "Ni(iPr-amd)2", "sum": "Ni(iPr-amd)2(g) + 3 Al* + CH3CC* → NiAl3(s) + HiPr-amd(g) + CH3CHCH2(g) + CH3C(C)N* + CH3CCH(g) + CH3CN(g) + 3/2 H2(g)", "steps": [{"step": "Ni(iPr-amd)2(g) → Ni(iPr-amd)2*", "rev-vdW-DF2": [-2.07, 0.0, 3.6, 3.6, 3.6], "r²SCAN+rVV10": [-2.23, 0.0, 3.6, 3.6, 3.6], "optB88-vdW": [-2.36, 0.0, 3.6, 3.6, 3.6], "RPBE": [1.0, 1.0, -15.9, -13.9, -12.5]}, {"step": "Ni(iPr-amd)2* → Ni(iPr-amd)* + iPr-amd*", "rev-vdW-DF2": [-1.42, 0.21, 10.8, 11.2, 11.4], "r²SCAN+rVV10": [-1.31, 0.03, 12.6, 12.7, 12.7], "optB88-vdW": [-1.35, 0.19, 11.0, 11.3, 11.6], "RPBE": [-1.85, 0.27, 10.1, 10.6, 10.9], "bonds_at_the_saddle": "Ni–N 2.82 Å", "log10_prefactor": 13.0}, {"step": "Ni(iPr-amd)* → Ni(CH3CH(CH2)NC(CH3)NCH(CH3)CH3)* + H*", "rev-vdW-DF2": [0.47, 0.75, 6.1, 7.3, 8.1], "r²SCAN+rVV10": [0.25, 0.74, 6.3, 7.4, 8.2], "optB88-vdW": [0.59, 0.84, 5.1, 6.5, 7.4], "RPBE": [0.84, 0.85, 4.8, 6.1, 7.1], "bonds_at_the_saddle": "C–H 1.58 Å", "log10_prefactor": 13.9}, {"step": "Ni(CH3CH(CH2)NC(CH3)NCH(CH3)CH3)* → Ni* + CH3CH(CH2)NC(CH3)NCH(CH3)CH3*", "rev-vdW-DF2": [0.2, 0.42, 7.8, 8.6, 9.2], "r²SCAN+rVV10": [0.34, 0.56, 6.3, 7.4, 8.1], "optB88-vdW": [0.17, 0.42, 7.9, 8.7, 9.2], "RPBE": [0.34, 0.71, 4.8, 6.1, 7.1], "bonds_at_the_saddle": "Ni–N 3.12 Å", "log10_prefactor": 12.3}, {"step": "CH3CH(CH2)NC(CH3)NCH(CH3)CH3* → CH3CH(CH3)NC(CH3)N* + CH3CHCH2*", "rev-vdW-DF2": [-0.24, 0.75, 5.7, 7.1, 8.1], "r²SCAN+rVV10": [-0.3, 0.79, 5.4, 6.8, 7.8], "optB88-vdW": [-0.23, 0.71, 6.2, 7.5, 8.4], "RPBE": [-0.33, 0.94, 3.7, 5.4, 6.7], "bonds_at_the_saddle": "C–N 2.11 Å", "log10_prefactor": 13.7}, {"step": "CH3CH(CH3)NC(CH3)N* → CH3C(CH3)NC(CH3)N* + H*", "rev-vdW-DF2": [0.64, 1.01, 3.4, 5.0, 6.1], "r²SCAN+rVV10": [0.52, 0.98, 3.7, 5.2, 6.3], "optB88-vdW": [0.76, 1.11, 2.3, 4.1, 5.3], "RPBE": [0.81, 1.31, 0.2, 2.3, 3.8], "bonds_at_the_saddle": "C–H 1.79 Å", "log10_prefactor": 13.8}, {"step": "CH3C(CH3)NC(CH3)N* → CH3C(CH2)NC(CH3)N* + H*", "rev-vdW-DF2": [0.08, 0.69, 7.2, 8.2, 8.9], "r²SCAN+rVV10": [0.06, 0.74, 6.7, 7.8, 8.6], "optB88-vdW": [0.04, 0.7, 7.1, 8.1, 8.8], "RPBE": [0.03, 0.84, 5.6, 6.9, 7.8], "bonds_at_the_saddle": "C–H 1.69 Å", "log10_prefactor": 14.3}, {"step": "CH3C(CH2)NC(CH3)N* → CH3C(CH)NC(CH3)N* + H*", "rev-vdW-DF2": [-0.01, 0.68, 5.9, 6.9, 7.7], "r²SCAN+rVV10": [-0.24, 0.53, 7.5, 8.2, 8.8], "optB88-vdW": [0.13, 0.84, 4.2, 5.5, 6.4], "RPBE": [0.38, 1.07, 1.7, 3.5, 4.7], "bonds_at_the_saddle": "C–H 1.62 Å", "log10_prefactor": 12.9}, {"step": "CH3C(CH)NC(CH3)N* → CH3C(CH)N* + CH3CN*", "rev-vdW-DF2": [0.34, 1.36, -0.4, 2.0, 3.7], "r²SCAN+rVV10": [0.19, 1.37, -0.5, 2.0, 3.7], "optB88-vdW": [0.35, 1.34, -0.1, 2.2, 3.9], "RPBE": [0.39, 1.5, -1.8, 0.8, 2.7], "bonds_at_the_saddle": "N–C 2.05 Å", "log10_prefactor": 14.0}, {"step": "CH3C(CH)N* → CH3C(C)N* + H*", "rev-vdW-DF2": [0.48, 1.0, 3.7, 5.3, 6.5], "r²SCAN+rVV10": [0.42, 1.0, 3.6, 5.3, 6.5], "optB88-vdW": [0.52, 1.05, 3.2, 4.9, 6.1], "RPBE": [0.57, 1.1, 2.6, 4.4, 5.7], "bonds_at_the_saddle": "C–H 1.69 Å", "log10_prefactor": 14.1}, {"step": "iPr-amd* + H* → HiPr-amd*", "rev-vdW-DF2": [0.2, 0.8, 4.5, 6.0, 7.0], "r²SCAN+rVV10": [0.35, 0.91, 3.4, 5.1, 6.2], "optB88-vdW": [0.17, 0.84, 4.1, 5.7, 6.8], "RPBE": [-0.3, 0.78, 4.8, 6.2, 7.2], "bonds_at_the_saddle": "N–H 1.40 Å", "log10_prefactor": 13.1}, {"step": "HiPr-amd* → HiPr-amd(g)", "rev-vdW-DF2": [1.4, 1.4, 4.6, 7.1, 8.8], "r²SCAN+rVV10": [1.47, 1.47, 3.9, 6.4, 8.2], "optB88-vdW": [1.56, 1.56, 3.0, 5.7, 7.6], "RPBE": [0.05, 0.05, 13.0, 13.1, 13.1], "log10_prefactor": 19.4}, {"step": "CH3CHCH2* → CH3CHCH2(g)", "rev-vdW-DF2": [0.42, 0.42, 13.0, 13.1, 13.1], "r²SCAN+rVV10": [0.55, 0.55, 11.7, 12.5, 13.1], "optB88-vdW": [0.38, 0.38, 13.0, 13.1, 13.1], "RPBE": [-0.35, 0.0, 13.0, 13.1, 13.1], "log10_prefactor": 16.7}, {"step": "CH3CC* + H* → CH3CCH*", "rev-vdW-DF2": [-0.39, 0.94, 3.6, 5.4, 6.7], "r²SCAN+rVV10": [-0.33, 0.98, 3.2, 5.1, 6.4], "optB88-vdW": [-0.42, 1.0, 3.0, 4.9, 6.2], "RPBE": [-0.5, 0.85, 4.6, 6.2, 7.3], "bonds_at_the_saddle": "C–H 1.58 Å", "log10_prefactor": 13.7}, {"step": "CH3CCH* → CH3CCH(g)", "rev-vdW-DF2": [2.01, 2.01, -3.4, 0.2, 2.7], "r²SCAN+rVV10": [2.29, 2.29, -6.5, -2.4, 0.5], "optB88-vdW": [1.94, 1.94, -2.7, 0.8, 3.2], "RPBE": [1.13, 1.13, 5.8, 7.8, 9.2], "log10_prefactor": 17.8}, {"step": "CH3CN* → CH3CN(g)", "rev-vdW-DF2": [1.11, 1.11, 5.4, 7.4, 8.7], "r²SCAN+rVV10": [1.38, 1.38, 2.6, 5.0, 6.7], "optB88-vdW": [1.07, 1.07, 5.9, 7.8, 9.1], "RPBE": [0.13, 0.13, 13.0, 13.1, 13.1], "log10_prefactor": 17.2}, {"step": "2 H* → H2*", "times": "3/2", "note": "Its top is the highest of several saddles.", "rev-vdW-DF2": [0.57, 0.78, 5.4, 6.9, 7.9], "r²SCAN+rVV10": [0.86, 0.87, 4.4, 6.1, 7.3], "optB88-vdW": [0.44, 0.78, 5.5, 7.0, 8.0], "RPBE": [0.36, 0.74, 5.8, 7.3, 8.3], "bonds_at_the_saddle": "H–H 1.26 Å", "log10_prefactor": 13.8}, {"step": "H2* → H2(g)", "times": "3/2", "rev-vdW-DF2": [0.04, 0.04, 11.8, 11.7, 11.6], "r²SCAN+rVV10": [0.04, 0.04, 11.8, 11.7, 11.6], "optB88-vdW": [0.05, 0.05, 11.6, 11.6, 11.5], "RPBE": [-0.01, 0.0, 12.3, 12.1, 11.9], "log10_prefactor": 12.0}, {"step": "Ni* → Ni(s)", "reaction_energy_eV": {"rev-vdW-DF2": -0.96, "r²SCAN+rVV10": -1.2, "optB88-vdW": -0.92, "RPBE": -0.87}}, {"step": "1/3 Ni(s) + Al* → 1/3 NiAl3(s)", "times": "3", "reaction_energy_eV": {"rev-vdW-DF2": -0.74, "r²SCAN+rVV10": -0.82, "optB88-vdW": -0.7, "RPBE": -0.86}}]}, {"dose": "Al(N(CH3)2)3", "sum": "3 Al(N(CH3)2)3(g) → 3 Al* + 9 CH3NCH2(g) + 9/2 H2(g)", "steps": [{"step": "Al(N(CH3)2)3(g) → Al(N(CH3)2)3*", "times": "3", "rev-vdW-DF2": [-2.57, 0.0, 1.7, 3.3, 4.4], "r²SCAN+rVV10": [-2.76, 0.0, 0.6, 2.4, 3.6], "optB88-vdW": [-2.69, 0.0, 1.0, 2.7, 3.9], "RPBE": [-0.75, 0.0, 4.8, 4.5, 3.7]}, {"step": "Al(N(CH3)2)3* → Al(N(CH3)2)2* + N(CH3)2*", "times": "3", "rev-vdW-DF2": [0.36, 0.69, 6.1, 7.3, 8.2], "r²SCAN+rVV10": [0.35, 0.75, 5.5, 6.8, 7.8], "optB88-vdW": [0.44, 0.71, 5.8, 7.1, 8.0], "RPBE": [0.41, 0.64, 6.6, 7.7, 8.6], "bonds_at_the_saddle": "Al–N 2.85 Å", "log10_prefactor": 13.4}, {"step": "Al(N(CH3)2)2* → Al(N(CH3)2)* + N(CH3)2*", "times": "3", "rev-vdW-DF2": [0.81, 1.09, 2.5, 4.5, 5.9], "r²SCAN+rVV10": [0.84, 1.1, 2.4, 4.4, 5.8], "optB88-vdW": [0.83, 1.11, 2.3, 4.3, 5.7], "RPBE": [0.53, 0.93, 4.3, 5.9, 7.1], "bonds_at_the_saddle": "Al–N 2.89 Å", "log10_prefactor": 14.1}, {"step": "Al(N(CH3)2)* → Al* + N(CH3)2*", "times": "3", "rev-vdW-DF2": [1.0, 1.24, -0.8, 1.5, 3.1], "r²SCAN+rVV10": [1.23, 1.51, -3.6, -0.9, 1.0], "optB88-vdW": [0.96, 1.19, -0.3, 1.9, 3.4], "RPBE": [1.53, 1.66, -5.3, -2.3, -0.1], "bonds_at_the_saddle": "Al–N 4.00 Å", "log10_prefactor": 12.4}, {"step": "N(CH3)2* → CH3NCH2* + H*", "times": "9", "rev-vdW-DF2": [0.19, 0.82, 5.2, 6.5, 7.4], "r²SCAN+rVV10": [0.04, 0.73, 6.2, 7.3, 8.1], "optB88-vdW": [0.27, 0.93, 4.0, 5.5, 6.6], "RPBE": [0.37, 0.99, 3.4, 5.0, 6.2], "bonds_at_the_saddle": "C–H 1.56 Å", "log10_prefactor": 13.7}, {"step": "CH3NCH2* → CH3NCH2(g)", "times": "9", "rev-vdW-DF2": [1.15, 1.15, 6.4, 8.4, 9.7], "r²SCAN+rVV10": [1.3, 1.3, 4.7, 7.0, 8.6], "optB88-vdW": [1.18, 1.18, 6.0, 8.1, 9.5], "RPBE": [0.16, 0.16, 13.0, 13.1, 13.1], "log10_prefactor": 18.4}, {"step": "2 H* → H2*", "times": "9/2", "values": "as above"}, {"step": "H2* → H2(g)", "times": "9/2", "values": "as above"}]}, {"dose": "H2", "sum": "CH3C(C)N* + 3/2 H2(g) → CH3CC* + NH3(g)", "steps": [{"step": "CH3C(C)N* → CH3CC* + N*", "rev-vdW-DF2": [0.04, 1.23, 1.0, 3.3, 4.9], "r²SCAN+rVV10": [-0.06, 1.27, 0.6, 2.9, 4.6], "optB88-vdW": [0.0, 1.18, 1.7, 3.8, 5.3], "RPBE": [0.15, 1.2, 1.4, 3.6, 5.2], "bonds_at_the_saddle": "C–N 2.08 Å", "log10_prefactor": 14.1}, {"step": "H2(g) → H2*", "times": "3/2", "rev-vdW-DF2": [-0.04, 0.0, 5.8, 5.7, 5.7], "r²SCAN+rVV10": [-0.04, 0.0, 5.8, 5.7, 5.7], "optB88-vdW": [-0.05, 0.0, 5.8, 5.7, 5.7], "RPBE": [0.01, 0.01, 5.8, 5.7, 5.7]}, {"step": "H2* → 2 H*", "times": "3/2", "note": "Its top is the highest of several saddles.", "rev-vdW-DF2": [-0.57, 0.21, 8.8, 9.0, 9.2], "r²SCAN+rVV10": [-0.86, 0.01, 10.9, 10.8, 10.7], "optB88-vdW": [-0.44, 0.33, 7.5, 8.0, 8.3], "RPBE": [-0.36, 0.38, 6.9, 7.5, 7.9], "bonds_at_the_saddle": "H–H 1.26 Å", "log10_prefactor": 10.9}, {"step": "H* + N* → NH*", "rev-vdW-DF2": [-0.43, 1.31, -0.5, 1.9, 3.6], "r²SCAN+rVV10": [-0.34, 1.45, -1.9, 0.7, 2.6], "optB88-vdW": [-0.49, 1.34, -0.8, 1.7, 3.4], "RPBE": [-0.57, 1.26, 0.0, 2.4, 4.0], "bonds_at_the_saddle": "N–H 1.53 Å", "log10_prefactor": 13.5}, {"step": "NH* + H* → NH2*", "rev-vdW-DF2": [0.17, 1.14, 1.5, 3.6, 5.1], "r²SCAN+rVV10": [0.35, 1.24, 0.5, 2.8, 4.3], "optB88-vdW": [0.14, 1.17, 1.2, 3.3, 4.8], "RPBE": [0.01, 1.1, 2.0, 4.0, 5.4], "bonds_at_the_saddle": "N–H 1.41 Å", "log10_prefactor": 13.6}, {"step": "NH2* + H* → NH3*", "rev-vdW-DF2": [-0.12, 1.02, 3.1, 5.0, 6.3], "r²SCAN+rVV10": [-0.07, 1.12, 2.0, 4.0, 5.5], "optB88-vdW": [-0.11, 1.03, 3.0, 4.9, 6.2], "RPBE": [-0.32, 0.94, 3.9, 5.6, 6.8], "bonds_at_the_saddle": "N–H 1.65 Å", "log10_prefactor": 13.9}, {"step": "NH3* → NH3(g)", "rev-vdW-DF2": [0.88, 0.88, 6.7, 8.1, 9.1], "r²SCAN+rVV10": [0.98, 0.98, 5.6, 7.2, 8.3], "optB88-vdW": [0.88, 0.88, 6.6, 8.0, 9.0], "RPBE": [0.48, 0.48, 10.9, 11.6, 12.0], "log10_prefactor": 15.8}]}]}, "competing_reactions": {"fastest_steps_of_each_reactant_and_ligand": {"Ni(iPr-amd)2*": [{"step": "Ni(iPr-amd)2* → Ni(iPr-amd)* + iPr-amd*", "values": "as above"}, {"step": "Ni(iPr-amd)2* + H* → Ni(iPr-amd)* + HiPr-amd*", "note": "Its top is the highest of several saddles.", "rev-vdW-DF2": [-1.22, 0.49, 7.6, 8.6, 9.2], "r²SCAN+rVV10": [-0.97, 0.64, 6.1, 7.3, 8.1], "optB88-vdW": [-1.18, 0.55, 7.0, 8.1, 8.8], "RPBE": [-2.15, 0.6, 6.5, 7.6, 8.4], "bonds_at_the_saddle": "Ni–N 1.99 Å, N–H 1.46 Å", "log10_prefactor": 12.9}, {"step": "Ni(iPr-amd)2* → Ni(CH3CH(CH2)NC(CH3)NCH(CH3)CH3)(iPr-amd)* + H*", "rev-vdW-DF2": [-0.84, 0.97, 3.9, 5.5, 6.6], "r²SCAN+rVV10": [-0.94, 0.77, 6.1, 7.2, 8.1], "optB88-vdW": [-0.71, 1.09, 2.6, 4.4, 5.7], "RPBE": [-0.17, 1.24, 1.0, 3.1, 4.5], "bonds_at_the_saddle": "C–H 1.60 Å", "log10_prefactor": 14.0}, {"step": "Ni(iPr-amd)2* → Ni(iPr-amd)2(g)", "rev-vdW-DF2": [2.07, 2.07, -0.2, 3.6, 6.2], "r²SCAN+rVV10": [2.23, 2.23, -1.9, 2.2, 5.0], "optB88-vdW": [2.36, 2.36, -3.3, 1.0, 4.0], "RPBE": [-1.0, 0.0, 13.0, 13.1, 13.1], "log10_prefactor": 21.8}], "Al(N(CH3)2)3*": [{"step": "Al(N(CH3)2)3* → Al(N(CH3)2)2* + N(CH3)2*", "values": "as above"}, {"step": "Al(N(CH3)2)3* → Al(N(CH3)2)3(g)", "rev-vdW-DF2": [2.57, 2.57, -7.3, -2.6, 0.6], "r²SCAN+rVV10": [2.76, 2.76, -9.3, -4.3, -0.9], "optB88-vdW": [2.69, 2.69, -8.6, -3.7, -0.4], "RPBE": [0.75, 0.75, 12.1, 13.1, 13.1], "log10_prefactor": 19.9}], "H2*": [{"step": "H2* → H2(g)", "values": "as above"}, {"step": "H2* → 2 H*", "values": "as above"}], "iPr-amd*": [{"step": "iPr-amd* → CH3CH(CH2)NC(CH3)NCH(CH3)CH3* + H*", "rev-vdW-DF2": [0.41, 1.2, 1.0, 3.0, 4.4], "r²SCAN+rVV10": [0.22, 1.14, 1.6, 3.5, 4.8], "optB88-vdW": [0.5, 1.31, -0.2, 2.0, 3.6], "RPBE": [0.64, 1.38, -1.1, 1.3, 3.0], "bonds_at_the_saddle": "C–H 1.56 Å", "log10_prefactor": 13.5}, {"step": "iPr-amd* → CH3CH(CH3)NC(CH3)NC(CH3)CH3* + H*", "rev-vdW-DF2": [0.5, 1.2, 1.0, 2.9, 4.3], "r²SCAN+rVV10": [0.32, 1.16, 1.5, 3.3, 4.6], "optB88-vdW": [0.64, 1.33, -0.3, 1.9, 3.4], "RPBE": [0.83, 1.72, -4.5, -1.6, 0.4], "bonds_at_the_saddle": "C–H 1.65 Å", "log10_prefactor": 13.5}], "N(CH3)2*": [{"step": "N(CH3)2* → CH3NCH2* + H*", "values": "as above"}]}, "the_precursor_alone": {"about": "One dose and purge of the precursor on the clean face at 400 °C, in rev-vdW-DF2's simulation.", "gases_given_off_less_taken_up_per_nm2": {"H2(g)": 14, "CH3CN(g)": 4.7, "CH3CHCH2(g)": 4.7, "Ni(iPr-amd)2(g)": -3.7, "CH3CCH(g)": 2.0, "HCN(g)": 1.9, "HiPr-amd(g)": 1.8}, "left_on_each_nm2": {"C2*": 3.0, "N*": 2.9, "Al(iPr-amd)*": 0.051}, "one_of_its_routes": "3/2 NiAl(s) + Ni(iPr-amd)2(g) → 1/2 Ni5Al3(s) + HiPr-amd(g) + CH3CHCH2(g) + CH3CCH(g) + CH3CN(g) + 3/2 H2(g) + N*", "steps": [{"step": "Ni(iPr-amd)2(g) → Ni(iPr-amd)2*", "values": "as above"}, {"step": "Ni(iPr-amd)2* → Ni(iPr-amd)* + iPr-amd*", "values": "as above"}, {"step": "Ni(iPr-amd)* → Ni(CH3CH(CH2)NC(CH3)NCH(CH3)CH3)* + H*", "values": "as above"}, {"step": "Ni(CH3CH(CH2)NC(CH3)NCH(CH3)CH3)* → Ni* + CH3CH(CH2)NC(CH3)NCH(CH3)CH3*", "values": "as above"}, {"step": "CH3CH(CH2)NC(CH3)NCH(CH3)CH3* → CH3CH(CH3)NC(CH3)N* + CH3CHCH2*", "values": "as above"}, {"step": "CH3CH(CH3)NC(CH3)N* → CH3C(CH3)NC(CH3)N* + H*", "values": "as above"}, {"step": "CH3C(CH3)NC(CH3)N* → CH3C(CH2)NC(CH3)N* + H*", "values": "as above"}, {"step": "CH3C(CH2)NC(CH3)N* → CH3C(CH)NC(CH3)N* + H*", "values": "as above"}, {"step": "CH3C(CH)NC(CH3)N* → CH3C(CH)N* + CH3CN*", "values": "as above"}, {"step": "CH3C(CH)N* → CH3C(C)N* + H*", "values": "as above"}, {"step": "iPr-amd* + H* → HiPr-amd*", "values": "as above"}, {"step": "HiPr-amd* → HiPr-amd(g)", "values": "as above"}, {"step": "CH3C(C)N* → CH3CC* + N*", "values": "as above"}, {"step": "CH3CHCH2* → CH3CHCH2(g)", "values": "as above"}, {"step": "CH3CC* + H* → CH3CCH*", "values": "as above"}, {"step": "CH3CCH* → CH3CCH(g)", "values": "as above"}, {"step": "CH3CN* → CH3CN(g)", "values": "as above"}, {"step": "2 H* → H2*", "times": "3/2", "values": "as above"}, {"step": "H2* → H2(g)", "times": "3/2", "values": "as above"}, {"step": "Ni* → Ni(s)", "values": "as above"}, {"step": "5/2 NiAl(s) → 1/2 Ni5Al3(s) + Al*", "times": "3/5", "reaction_energy_eV": {"rev-vdW-DF2": 1.19, "r²SCAN+rVV10": 1.42, "optB88-vdW": 1.12, "RPBE": 1.33}}, {"step": "2/3 Ni(s) + Al* → 1/3 Ni2Al3(s)", "times": "3/2", "reaction_energy_eV": {"rev-vdW-DF2": -1.22, "r²SCAN+rVV10": -1.33, "optB88-vdW": -1.2, "RPBE": -1.33}}, {"step": "5/9 Ni2Al3(s) → 2/9 Ni5Al3(s) + Al*", "times": "9/10", "reaction_energy_eV": {"rev-vdW-DF2": 0.91, "r²SCAN+rVV10": 1.05, "optB88-vdW": 0.9, "RPBE": 1.02}}]}, "by_thermodynamics": {"about": "Each reactant's most favourable overall reaction by itself or with the film, whatever its rate, among the calculated solids and this network's gases, by rev-vdW-DF2's free energy at 300 °C.", "Ni(iPr-amd)2": {"reaction": "23/2 NiAl(s) + Ni(iPr-amd)2(g) → 5/2 Ni5Al3(s) + 4 AlN(s) + 15/2 C(s) + 17/2 CH4(g)", "electronic energy, and free energy at 200, 300 and 400 °C with each gas at 1 bar, in eV": {"rev-vdW-DF2": [-12.91, -17.78, -18.63, -19.46], "r²SCAN+rVV10": [-13.22, -18.09, -18.94, -19.77], "optB88-vdW": [-13.97, -18.84, -19.69, -20.52], "RPBE": [-11.65, -16.52, -17.37, -18.2]}, "agreement": "The functionals agree on the sign at 300 °C, where they differ by up to 2.32 eV, or 12% of its mean size."}, "Al(N(CH3)2)3": {"reaction": "10 NiAl(s) + [Al(N(CH3)2)3]2(g) → 2 Ni5Al3(s) + 6 AlN(s) + 3 C(s) + 9 CH4(g)", "electronic energy, and free energy at 200, 300 and 400 °C with each gas at 1 bar, in eV": {"rev-vdW-DF2": [-14.63, -19.82, -20.74, -21.63], "r²SCAN+rVV10": [-15.45, -20.65, -21.56, -22.46], "optB88-vdW": [-15.64, -20.83, -21.74, -22.64], "RPBE": [-13.9, -19.09, -20.0, -20.9]}, "agreement": "The functionals agree on the sign at 300 °C, where they differ by up to 1.74 eV, or 8% of its mean size."}, "H2": "none"}, "decomposition_in_the_gas": {"method": "Single points in Gaussian bases in our DFT code, on PBE0-D3(BJ) structures, for the single steps that a search with the learned potential OrbMol-v2 found likeliest. Saddles have transition-state theory's rates, and bonds that break without one a ceiling, from rejoining at every collision. The rates are for 10 Pa of the vapour in 100 Pa of N2, and are forward ones alone, so less is lost where the products rejoin. Surfaces, chains and routes of several steps aren't counted, and can be far faster. Against 5 measured rates of silanes' and aluminium alkyls' eliminations at high pressure, the rates were off by a mean factor of 18.1 in ωB97M-V, 19.8 in PBE0-D3(BJ) and 86.0 in r²SCAN-D4. As free-energy barriers, in ωB97M-V, 8 differences between them of over 0.2 eV (0.68 on average) were 29% off, and 100% had the right sign. So ωB97M-V missed our pass mark (tenfold, with differences under 50% off and 85% right in sign). No transition metal's rate was checked, nor the slowing at low pressure. These rates aren't in the simulation.", "Ni(iPr-amd)2": {"no_result": "It isn't given here."}, "Al(N(CH3)2)3": {"fastest_at_400_°C": "Al(N(CH3)2)3 → AlH(N(CH3)2)2 + CH3NCH2", "doubts": ["These are the rates of the route through single Al(N(CH3)2)3 alone, and neither the vapour's rate nor a ceiling on it: at 300 °C it's mostly oligomers, which may decompose far faster by themselves.", "Some of these results are doubtful; see the notes after them."], "log10 of the calculated channels' forward rate per second at 200, 300 and 400 °C": {"ωB97M-V": [-10.5, -5.0, -1.2], "PBE0-D3(BJ)": [-9.6, -4.3, -0.5], "r²SCAN-D4": [-8.3, -3.2, 0.4], "ωB97M(2)": [-10.5, -5.0, -1.2], "CCSD(T)": [-10.8, -5.3, -1.4]}, "notes_on_the_results": {"doubts": ["The splitting of Al2(N(CH3)2)6 isn't counted as decomposition. In ωB97M-V, under 0.1% of the formula units in 10 Pa are single Al(N(CH3)2)3 at 100 °C, and 16.8% at 400 °C. The total lacks their reactions with each other, and the oligomers' own channels."]}}, "H2": {"fastest_at_400_°C": "H2 → 2 H", "log10 of a ceiling on the calculated channels' forward rate per second at 200, 300 and 400 °C": {"ωB97M-V": [-39.8, -31.6, -25.8], "PBE0-D3(BJ)": [-38.0, -30.1, -24.5], "r²SCAN-D4": [-39.4, -31.3, -25.6], "ωB97M(2)": [-39.8, -31.6, -25.8], "CCSD(T)": [-40.2, -31.9, -26.1]}}}}, "simulated_growth": {"about": "Simulated every 25 °C. Growth is the metal's atoms a nm² in the last cycle, and counts from 0.15. It's unlimited, as in chemical vapour deposition, if it's over 30 or if a dose of the precursor by itself still deposits over a quarter as much after 200 to 1,900 s of it, on the shared steps, which lack any traps or routes that this cycle's add. That deposit may then still be changing, by tenfold or more. What one reactant deposits otherwise is named at about that share, and etching is a net loss of the metal. Such rates assume an endless supply of gas. Self-limited growth needn't be saturated, since the cycle may clear the residues that stop a reactant by itself. A window is where growth is self-limited, the metal's share of the deposit is within 9 at.% of the film's, the precursor doesn't go on depositing with its residues, and no foreign solid is named. One is named only if it's favoured at the end of every dose (in unlimited growth, of the precursor's), among the elements and the incomplete set of compounds, nearly all binary, that were calculated. The face also has to hold over one atom a nm² of each of its foreign elements, even if only in whole ligands, so a solid may be favoured within a window too. Of several, the one that gains most for each of its atoms is named, though another may be more stable. Where the cycles swing, and no solid passes that test in all of them, one that passes it in over half of them is named. All four functionals put every checked deposition from a halide, a carbonyl or RuO4 too far uphill, by about half of its enthalpy's mean size, so a lack of growth, or etching, may be false even where they agree.", "doubt": "As the precursor lands, a ligand already lets go of much of its hold on the metal, so its binding includes that, and its first barriers aren't those of the whole molecule. Whether a search finds such a form is partly chance, and can make similar precursors' binding differ by over 2 eV. The precursor's carbon has no sink in the model's main runs, so any that stays shuts the face, and limits the growth by assumption. A lack of deposition by the precursor alone, or a window's upper end, is therefore no sign that it's stable. In the other limit, if its carbon can also become graphite with no barrier, which may be too easy, the precursor alone first goes on depositing at 450 °C in rev-vdW-DF2. Only bare C atoms and chains become graphite, so any other fragments can jam the face, and delay that by over 100 K. At 300 to 350 °C in optB88-vdW the cycles don't settle, but swing, and their mean is given. Such swings need the model's uniform layer, and may not be real. In rev-vdW-DF2 at 300 to 400 °C a dose converts or removes nearly all of the main solid in the one layer within reach, so with a deeper reach it might go on.", "rev-vdW-DF2": {"outcomes": {"50 to 175 °C": "no growth of NiAl, with solid AlN favoured", "200 °C": "no growth of NiAl, with solid AlN favoured; the co-reactant by itself, from the clean face, goes on depositing its own metal", "225 to 275 °C": "growth, off the film's composition, with solid AlN favoured; the co-reactant by itself, from the clean face, goes on depositing its own metal", "300 to 475 °C": "the cycles deposit an excess of the co-reactant's metal, off the film's composition; a dose converts or removes nearly all of the main solid within reach, so the amounts may depend on that assumed depth; the co-reactant by itself, from the clean face, goes on depositing its own metal", "500 to 550 °C": "the cycles deposit an excess of the co-reactant's metal, off the film's composition; the co-reactant by itself, from the clean face, goes on depositing its own metal", "575 °C": "the cycles deposit an excess of the co-reactant's metal, off the film's composition; a dose converts or removes nearly all of the main solid within reach, so the amounts may depend on that assumed depth; the co-reactant by itself, from the clean face, goes on depositing its own metal", "600 to 650 °C": "the cycles deposit an excess of the co-reactant's metal, off the film's composition; the co-reactant by itself, from the clean face, goes on depositing its own metal"}, "°C": [100, 150, 200, 250, 300, 350, 400], "Ni in a cycle": [0, 0.049, 0.15, 1.7, 5.2, 5.0, 4.7], "Al in a cycle": [0, 0.061, 0.12, 12, 67, 580], "Ni from the precursor alone, with no sink for its carbon": [0, 0.014, 0, 0, 0, 0, 0], "Ni from the precursor alone, if its residues can form solids, and its carbon graphite, with no barrier": [0, 0.014, 0.0052, 0.025, 0.015, 0, 0.019], "atoms from Al(N(CH3)2)3 alone, in one dose after a long exposure of the clean face": [0, 0.025, 0.58, 11, 100, 530, 2000], "still_changing_in_the_last_cycle": "150 and 200 °C", "earlier_cycles_that_did_grow_where_the_last_doesn't,_if_ten_or_more": {"175 °C": 42, "200 °C": 46}, "C left in broken ligands by its first dose": [16, 15, 11, 11, 7.4, 6.0, 6.1], "at_200_°C_where_the_cycles_give_no_growth": {"left_on_each_nm2": {"NH*": 8.5, "CH3C(C)N*": 2.5, "CH3C(CH)N*": 1.6, "Al*": 1.1}, "most_limiting_step": "NH2* + H* → NH3*, in the dose and purge of H2. Its barrier on the bare face is 1.02 eV. Made ten times faster both ways, it raises the growth a few cycles later from 0.15 to 0.51, the most of 41 tried that pile up no residue. Over the last 20 of 200 more cycles the mean growth is 0.52 with that haste, and 0.15 without."}}, "r²SCAN+rVV10": {"outcomes": {"50 to 175 °C": "no growth of NiAl, with solid AlN favoured", "200 to 250 °C": "self-limited growth, off the film's composition, with solid AlN favoured", "275 °C": "self-limited growth, off the film's composition, with solid C favoured", "300 to 350 °C": "self-limited growth, off the film's composition, with solid AlN favoured", "375 to 525 °C": "self-limited growth", "550 to 600 °C": "self-limited growth, off the film's composition", "625 °C": "self-limited growth, off the film's composition, with solid Al4C3 favoured; a dose converts or removes nearly all of the main solid within reach, so the amounts may depend on that assumed depth", "650 °C": "self-limited growth, off the film's composition; a dose converts or removes nearly all of the main solid within reach, so the amounts may depend on that assumed depth"}, "°C": [100, 150, 200, 250, 300, 350, 400], "Ni in a cycle": [0, 0, 0.17, 1.9, 3.2, 3.1, 2.8], "Al in a cycle": [0, 0, 0, 0.16, 0, 2.1, 2.8], "Ni from the precursor alone, with no sink for its carbon": [0, 0, 0, 0, 0, 0, 0], "Ni from the precursor alone, if its residues can form solids, and its carbon graphite, with no barrier": [0, 0, 0, 0, 0.0092, 0, 0], "earlier_cycles_that_did_grow_where_the_last_doesn't,_if_ten_or_more": {"175 °C": 36}, "C left in broken ligands by its first dose": [16, 16, 12, 11, 10, 10, 9.9], "at_175_°C_where_the_cycles_give_no_growth": {"left_on_each_nm2": {"NH*": 8.2, "CH3C(CH)N*": 2.1, "CH3C(C)N*": 1.5, "CH3C(CH)NC(CH3)N*": 0.41}, "most_limiting_step": "CH3CH(CH3)NH* + H* → CH3CH(CH3)NH2*, in the dose and purge of H2. Its barrier on the bare face is 1.10 eV. Made ten times faster both ways, it raises the growth a few cycles later from 0.14 to 0.26, the most of 34 tried that pile up no residue. Over the last 20 of 200 more cycles the mean growth is 0.25 with that haste, and 0.13 without."}}, "optB88-vdW": {"outcomes": {"50 to 200 °C": "no growth of NiAl, with solid AlN favoured", "225 to 250 °C": "no growth of NiAl, with solid AlN favoured; the co-reactant by itself, from the clean face, goes on depositing its own metal", "275 °C": "growth, off the film's composition, with solid AlN favoured; the co-reactant by itself, from the clean face, goes on depositing its own metal", "300 to 325 °C": "growth, off the film's composition, with solid AlN favoured; a dose converts or removes nearly all of the main solid within reach, so the amounts may depend on that assumed depth; the co-reactant by itself, from the clean face, goes on depositing its own metal", "350 to 650 °C": "the cycles deposit an excess of the co-reactant's metal, off the film's composition; a dose converts or removes nearly all of the main solid within reach, so the amounts may depend on that assumed depth; the co-reactant by itself, from the clean face, goes on depositing its own metal"}, "°C": [100, 150, 200, 250, 300, 350, 400], "Ni in a cycle": [0.011, 0.14, 0.044, 0.091, 5.0, 9.8, 12], "Al in a cycle": [0.0095, 0.13, 0.066, 0.13, 13, 60, 530], "Ni from the precursor alone, with no sink for its carbon": [0, 0.026, 0.023, 0, 0, 0, 0], "Ni from the precursor alone, if its residues can form solids, and its carbon graphite, with no barrier": [0, 0.026, 0.023, 0.015, 0.02, 0, 0.012], "atoms from Al(N(CH3)2)3 alone, in one dose after a long exposure of the clean face": [0.015, 0.0054, 0.036, 0.74, 9.5, 82, 490], "still_changing_in_the_last_cycle": "150 °C", "earlier_cycles_that_did_grow_where_the_last_doesn't,_if_ten_or_more": {"150 °C": 14, "175 °C": 33, "200 °C": 23, "225 °C": 25, "250 °C": 28}, "where_the_layer_swings_from_cycle_to_cycle_so_that_the_last_ones'_mean_is_given": "300 to 350 °C", "C left in broken ligands by its first dose": [13, 15, 10, 7.7, 2.6, 2.0, 2.3], "at_250_°C_where_the_cycles_give_no_growth": {"left_on_each_nm2": {"NH*": 8.3, "CH3C(C)N*": 3.6, "Al*": 1.7, "CH3C(CH)N*": 0.76}, "most_limiting_step": "H* + N* → NH*, in the dose and purge of H2. Its barrier on the bare face is 1.34 eV. Made ten times faster both ways, it raises the growth a few cycles later from 0.091 to 0.61, the most of 37 tried that pile up no residue. Over the last 20 of 200 more cycles the mean growth is 0.52 with that haste, and 0.088 without."}}, "RPBE": {"outcomes": {"50 to 175 °C": "no growth of NiAl", "200 to 225 °C": "no growth of NiAl, with solid C favoured", "250 to 275 °C": "no growth of NiAl, with solid AlN favoured", "300 to 325 °C": "no growth of NiAl, with solid C favoured", "350 to 450 °C": "no growth of NiAl", "475 to 525 °C": "no growth of NiAl; the co-reactant by itself, from the clean face, goes on depositing its own metal", "550 to 650 °C": "the cycles deposit an excess of the co-reactant's metal; the co-reactant by itself, from the clean face, goes on depositing its own metal"}, "°C": [100, 150, 200, 250, 300, 350, 400], "Ni in a cycle": [0, 0, 0, 0, 0, 0, 0], "Al in a cycle": [0, 0, 0, 0, 0, 0, 0], "Ni from the precursor alone, with no sink for its carbon": [0, 0, 0, 0, 0, 0, 0], "Ni from the precursor alone, if its residues can form solids, and its carbon graphite, with no barrier": [0, 0, 0, 0, 0, 0, 0], "still_changing_in_the_last_cycle": "475 °C", "C left in broken ligands by its first dose": [0, 0, 0, 0, 0, 0, 0], "at_400_°C_where_the_cycles_give_no_growth": {"left_on_each_nm2": {"Al*": 4.9, "Al(N(CH3)2)*": 0.053}}}, "rev-vdW-DF2, if every adsorbate crowds every other": {"50 to 225 °C": "no growth of NiAl, with solid AlN favoured", "250 to 425 °C": "self-limited growth, with solid AlN favoured", "450 °C": "self-limited growth, off the film's composition", "475 to 500 °C": "unlimited growth, off the film's composition, with solid AlN favoured", "525 to 600 °C": "no growth of NiAl; the precursor by itself deposits more if its residues can form Ni3C (which is unstable to its elements at 300 °C, and so stands for an impure film)", "625 to 650 °C": "no growth of NiAl"}}, "one_simulated_cycle": {"about": "Cycle 100 of rev-vdW-DF2's simulation at 225 °C, on each nm². Only the largest amounts are given.", "doses": [{"dose": "Ni(iPr-amd)2", "gases_given_off_less_taken_up": {"H2(g)": 1.4, "CH3CHCH2(g)": 0.58, "Ni(iPr-amd)2(g)": -0.55, "CH3CN(g)": 0.54, "Al(N(CH3)2)2(iPr-amd)(g)": 0.18, "CH3CCH(g)": 0.16, "HCN(g)": 0.07}, "left_after_its_purge": {"Al*": 13, "NH*": 3.6, "CH3C(C)N*": 2.4, "Al(N(CH3)2)*": 1.6, "CH3C(CH)N*": 0.81, "N*": 0.78}, "change_in_solids": {"Al(s)": -1.3, "NiAl3(s)": 0.37, "Ni2Al3(s)": 0.074}}, {"dose": "Al(N(CH3)2)3", "gases_given_off_less_taken_up": {"CH3NCH2(g)": 6.1, "H2(g)": 3.5, "Al(N(CH3)2)3(g)": -2.7, "HCN(g)": 0.45, "AlH(N(CH3)2)2(g)": 0.32, "AlH2(iPr-amd)(g)": 0.18, "Al(N(CH3)2)2(iPr-amd)(g)": 0.07}, "left_after_its_purge": {"Al*": 13, "NH*": 3.3, "CH3C(C)N*": 2.6, "Al(N(CH3)2)*": 2.4, "CH3C(CH)N*": 0.79, "N*": 0.69}, "change_in_solids": {"Al(s)": 1.3, "NiAl3(s)": 0.17, "Ni2Al3(s)": -0.068}}, {"dose": "H2", "gases_given_off_less_taken_up": {"H2(g)": -0.86, "HCN(g)": 0.28, "C2H4(g)": 0.23, "HN(CH3)2(g)": 0.18, "CH3CCH(g)": 0.1, "NH3(g)": 0.069, "CH3CHCH2(g)": 0.065}, "left_after_its_purge": {"Al*": 13, "NH*": 3.7, "Al(N(CH3)2)*": 2.2, "CH3C(C)N*": 2.0, "N*": 0.75, "CH3C(CH)N*": 0.71}, "change_in_solids": {"Al(s)": 0.23}}]}, "simulated_window_up_to_400_°C": {"rev-vdW-DF2": "none", "r²SCAN+rVV10": "375 to 400 °C", "optB88-vdW": "none", "RPBE": "none", "agreement": "The functionals disagree on whether there is one.", "rev-vdW-DF2, if every adsorbate crowds every other": "none", "what the precursor's own deposition leaves of each window if its carbon can also become graphite with no barrier": {"r²SCAN+rVV10": "375 to 400 °C"}, "self-limited growth, without the window's other conditions": {"rev-vdW-DF2": "none", "r²SCAN+rVV10": "200 to 400 °C", "optB88-vdW": "none", "RPBE": "none"}}}